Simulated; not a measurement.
{"formula": "ScRh3O6", "space_group": "Cmmm", "property": "Bader charges", "method": {"name": "r²SCAN, with Bader's analysis of the density", "program": "our DFT code", "known_error": "In our tests on over 100 crystals, our DFT code's and VASP's mean charges of an element differed by 0.01 e in the median, and by about 0.3 e at most, in perchlorates, where our DFT code's match a calculation with all the electrons."}, "notes": ["Sites are numbered by element in the order of the structure's list, and are given only where an element's atoms differ by 0.05 e or more.", "A Bader charge is not an oxidation state: in a salt it's usually smaller, and in an alloy it also counts how the atoms share the space.", "Our own script averages the atoms' charges, and gives any maximum of the density on a bond between two like atoms of a non-metal or metalloid to those atoms.", "Electrons between the atoms, as in an electride, count as an atom's unless the density has a maximum there.", "The remaining notes are on the crystal's structure and ground state.", "Without a U, r²SCAN can turn an insulating oxide or halide with moments into a metal.", "r²SCAN can give a metal moments that are too large, or that the real one lacks, and can choose the wrong order."], "caution": "The crystal's structure or ground state is in some doubt; see the notes after the results.", "structure": {"cell": {"a": 7.01, "b": 9.928, "c": 3.179}, "sites": [["Sc", "2a", 0, 0, 0], ["Rh", "2b", 0.5, 0, 0], ["Rh", "4f", 0.25, 0.25, 0.5], ["O", "4j", 0, 0.1436, 0.5], ["O", "8p", 0.2063, 0.3705, 0]], "relaxed_in": "r²SCAN", "starting_structure": "a calculated one from the Alexandria database"}, "values": {"mean_charges_e": {"Sc": 2.13, "Rh": 1.36, "O": -1.03}, "charges_of_unlike_sites_e": {"Rh1": 1.17, "Rh2": 1.45, "O1": -1.13, "O2": -0.99}, "mean_basin_volumes_Å3": {"Sc": 8.7, "Rh": 13.0, "O": 10.5}}, "ground_state": {"method": "r²SCAN", "program": "our DFT code", "energy_above_hull_meV_per_atom": 47, "magnetic_order": "antiferromagnetic", "kind_of_order_is_decided_in_this_method": false}, "notes_on_the_results": {"notes": ["The remaining notes are on the crystal's structure and ground state.", "The magnetic order is undecided, since the lowest states are too close to rank with confidence.", "The ground state leaves out spin–orbit coupling, which is strong on Rh, and can change or remove the moments, and with them the order and any gap."]}, "run_times": {"this_property": ["Our DFT code, r²SCAN single point with Bader charges (40 atoms, 256 k-points, spin-polarised): 1.7 min on 16 vCPUs (AMD EPYC)."]}}